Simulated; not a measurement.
{"formula": "C16H10AgClN2O4", "space_group": "Pc", "property": "spin–orbit splittings at the band edges", "method": {"name": "r²SCAN with spin–orbit coupling", "program": "dft", "known_error": "In our tests on 11 semiconductors with no atom heavier than tellurium, r²SCAN's split-off energies were typically 5% under the measured ones (in Carrier and Wei, arXiv:cond-mat/0403409), while its gaps are usually too narrow, and its spin splittings have had only one test against measurement (Sakano et al., arXiv:1205.3005)."}, "notes": ["The bands, and so the gap, were made self-consistent with spin–orbit coupling, with no atom moved.", "Coordinates of k are in the reciprocal axes of the conventional cell.", "The remaining notes are on the crystal's structure and ground state.", "r²SCAN+rVV10 puts Cu's and Ag's filled d levels too high, so such a compound's gap is typically 0.6 to 1.1 eV too narrow, and can close."], "caution": "The crystal's structure or ground state is in some doubt; see the notes after the results.", "values": {"r²SCAN_gap_without_the_coupling_eV": 2.09, "r²SCAN_gap_with_the_coupling_eV": 2.08, "valence_top_at": "near k = (0.5, 0.17, 0)", "conduction_bottom_at": "Γ", "valence_spin_splitting_meV": 2, "conduction_spin_splitting_meV": 0, "conduction_spin_splitting_coefficient_α_eV_Å": "under 0.05"}, "structure": {"cell": {"a": 10.566, "b": 5.348, "c": 13.404, "beta": 114.4}, "sites": [["Ag", "2a", -0.0028, 0.2005, -0.004], ["C", "2a", 0.083, 0.1431, 0.2394], ["C", "2a", 0.0957, 0.0141, 0.3331], ["C", "2a", 0.4632, 0.0365, 0.885], ["C", "2a", 0.4906, 0.1494, 0.4627], ["C", "2a", 0.5528, 0.4587, 0.1302], ["C", "2a", 0.5645, 0.2139, 0.8942], ["C", "2a", 0.5822, 0.2785, 0.2103], ["C", "2a", 0.6215, 0.1685, 0.5514], ["C", "2a", 0.6503, 0.3564, 0.6367], ["C", "2a", 0.6942, 0.1968, 0.9796], ["C", "2a", 0.7122, 0.2739, 0.2991], ["C", "2a", 0.7261, -0.0033, 0.557], ["C", "2a", 0.7795, 0.3557, 0.7293], ["C", "2a", 0.8098, 0.454, 0.3081], ["C", "2a", 0.8611, 0.0099, 0.648], ["C", "2a", 0.8813, 0.1663, 0.7383], ["O", "2a", 0.0567, 0.3464, 0.5822], ["O", "2a", 0.2142, 0.4564, 0.5055], ["O", "2a", 0.238, 0.0663, 0.5968], ["O", "2a", 0.2907, 0.4434, 0.6989], ["N", "2a", 0.9665, 0.1327, 0.1484], ["N", "2a", 0.9961, 0.139, 0.8325], ["H", "2a", 0.1669, 0.258, 0.2382], ["H", "2a", 0.1866, 0.034, 0.4095], ["H", "2a", 0.3624, 0.0485, 0.8167], ["H", "2a", 0.4091, 0.2802, 0.4554], ["H", "2a", 0.4526, 0.4534, 0.0614], ["H", "2a", 0.5044, 0.139, 0.2028], ["H", "2a", 0.5403, 0.3646, 0.8353], ["H", "2a", 0.737, 0.1279, 0.3603], ["H", "2a", 0.771, 0.3405, 0.9894], ["H", "2a", 0.9123, 0.443, 0.3749], ["Cl", "2a", 0.2015, 0.3289, 0.5966]], "relaxed_in": "r²SCAN+rVV10", "starting_structure": "a measured one from the Crystallography Open Database"}, "ground_state": {"method": "r²SCAN+rVV10", "program": "dft", "energy_above_hull_meV_per_atom": 489, "magnetic_order": "none"}, "notes_on_the_results": {"notes": ["Without the coupling, neither edge is a threefold level that lies clear of the other bands, so no split-off energy is given.", "Spins at the valence edge: the band's two branches lie 1.7 meV apart. The edge lies 0.196 Å⁻¹ from the zone-boundary point k = (0.5, 0, 0), where time reversal makes them meet, and 3.1 meV higher than the band there. That is more than the splitting, so the edge has been moved by something else, and no linear coefficient describes it.", "Spins at the conduction edge: the band's two branches lie within 1 meV of each other. Near Γ they have no splitting that is linear in k, or one with a coefficient under 0.05 eV Å. The fit gives about 0.007, which is too small to be resolved here.", "The remaining notes are on the crystal's structure and ground state.", "The crystal's relaxation moved far from the starting structure.", "Its volume ends 6% smaller than in the measured structure from which it began. The calculation leaves out thermal and zero-point expansion."]}, "run_times": {"this_property": ["r²SCAN single point, 2 runs (68 atoms): 16 s (18 k-points) and 37 s (60 k-points) on 16 vCPUs (AMD EPYC).", "r²SCAN single point with band energies, 2 runs (68 atoms, 18 k-points): 19 s (bands at 15 k-points) and 46 s (bands at 62 k-points) on 16 vCPUs (AMD EPYC).", "r²SCAN+SOC single point with band energies (68 atoms, 18 k-points, with a search for the band edges over many further k-points): 3.5 min on 16 vCPUs (AMD EPYC).", "Together these used 88 vCPU-minutes."]}}